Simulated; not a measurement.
{"material": "amorphous HfO₂", "defect": "Ca in place of Hf", "method": "These results are calculated by density functional theory, in the hybrid HSE06 unless a key names another functional. The film is modelled by 6 periodic cells, with no surface, which were chosen from 12 for a low energy and a wide gap. First the learned potential PET-MAD-S 1.6 quenched them from the melt at about 70 K/ps, with springs to keep hot anions from pairing. r²SCAN then aged each by keeping whichever of over 100 local disturbances lowered it, and r²SCAN+rVV10 relaxed it to zero stress. Plain r²SCAN then relaxed its atoms once more. Each site is a random Hf atom of a cell. The film only relaxes about the defect, and isn't melted or annealed with it, so an impurity that was there during growth may be bonded otherwise. Our plane-wave PAW DFT code relaxed each charge at fixed volume and spin, first in r²SCAN (500 eV) from distorted starts and from the neighbouring charges' structures, and then in HSE06 (450 eV) from the best of those, and at some sites also from the bond that two holes make in the cell with nothing added, at Γ. Spin–orbit coupling and zero-point motion are left out. Charged cells have Kumagai and Oba's correction, and vertical levels that of Gake et al., both in our own code, with the film's dielectric constants from perturbation theory in r²SCAN, at Γ in one to three of its cells. A carrier that is trapped away from the defect gets a point charge of its own, even in a neutral cell. Where such a neutral has one pair and no spin, the defect's point charge is shifted by the dipole of the ions' moves. With a distant carrier the correction is rough, and can be off by more than the error stated below.", "known_error": "In our tests, mostly on vacancies, H and main-group guests in oxides and nitrides, a site's thermodynamic level in HSE06 moved by 0.05 eV in VASP at the same structures (root mean square), by 0.2 in a cell four times as large, and by 0.2 with 60% more starts, which moved a mean of six sites by 0.1. Most hardly moved, and a few by 1 eV or more. Those starts moved HSE06's vertical levels by 0.4 eV, and formation energies in both HSE06 and r²SCAN by 0.2, apart from two sites in Si₃N₄. Where we compared them, HSE06's gaps of such cells lay from about 1.5 eV under measured ones (SiO₂ and AlN) to about 1 over (Nb₂O₅), so whether a level near an edge is in a real film's gap isn't settled.", "check_against_measurements": "In HSE06, eleven vertical levels in amorphous oxides were 0.9 eV from measured absorption, photoemission and detrapping energies (root mean square), which misses our bar of 0.6, though an absorption also has the attraction that these leave out. The error in a change was 1.2 eV, against 2.1 for predicting none. HSE06's thermodynamic levels in two silicate glasses failed against redox potentials in melts: under 80% of pairs were in order, and changes were worse than predicting none. A melt compensates each charge and these cells don't, and the errors follow the defect's charge, by about 1 eV for each unit.", "definitions": "A level is the Fermi level at which two relaxed charges are equal in energy, whatever barrier lies between them. A vertical level keeps the atoms of its first charge, and has no attraction between electron and hole. Each method's edges are its own highest filled and lowest empty levels of the same cell with nothing added. They can be tail states, and they and the film's own traps can lie on the miscoordinated atoms that a fast quench leaves. U is the level at which a charge gains an electron less that at which it loses one. It is given only at sites where every carrier is on or beside the defect, and the spin on the Ca changes in both steps with no bond between anions made or broken, so its mean needn't be the difference of the mean levels. A carrier counts as spread if under about half of it lies in a sphere of 15 atoms' volume. So small a cell can't hold a shallow, hydrogen-like state. A state with no unpaired electron is spin-restricted. Each method has its own state of each charge, which is the lowest that it found before any correction, except that one with a spread carrier has to be 0.7 eV lower to count, and one with a carrier trapped elsewhere 0.5 eV. Charges that weren't tried can be lower, as the film itself can trap further carriers. A bond is any contact within 0.45 Å of the covalent radii's sum that no third atom bridges at over 80°. But two cations, or two anions, that have two N or O neighbours in common count as bonded only if they share a filled orbital near the gap. Formation energies have the Fermi level at the method's own valence edge, and exchange atoms with fcc Ca and hcp Hf. They leave out what the glass itself gained, where undoing the defect shows a gain. If the Ca held all the change, its formal valence would be the charge plus 4.", "charges_tried": ["0", "−1", "−2"], "sites": 5, "further_sites_left_out_as_their_cells_began_to_crystallise_in_the_search": ["site 2 of 6"], "levels": [{"charges": "0/−1", "above_valence_edge_in_hse06_ev": {"mean": 2.21, "standard_deviation": 0.36, "sites": 5}, "below_conduction_edge_in_hse06_ev": {"mean": 3.44, "standard_deviation": 0.39, "sites": 5}, "above_valence_edge_by_site_in_hse06_ev": [2.78, 1.8, 2.1, 2.3, 2.09], "above_valence_edge_where_all_carriers_are_on_or_beside_the_defect_in_hse06_ev": {"mean": 2.06, "standard_deviation": 0.25, "sites": 3}, "above_valence_edge_in_r2scan_ev": {"mean": 1.25, "standard_deviation": 0.35, "sites": 5}, "notes_on_hse06": ["At 3 of the 5 sites the spin changes on the atoms beside the Ca, and hardly on the Ca itself.", "At 2 of the 5 sites a carrier lies mainly on the film's atoms beyond the defect's first neighbours at charge 0, in a trap that the film has anyway or that the defect made."]}, {"charges": "−1/−2", "above_valence_edge_in_hse06_ev": {"mean": 1.12, "standard_deviation": 0.22, "sites": 5}, "below_conduction_edge_in_hse06_ev": {"mean": 4.53, "standard_deviation": 0.18, "sites": 5}, "above_valence_edge_by_site_in_hse06_ev": [1.08, 1.2, 0.77, 1.22, 1.34], "above_valence_edge_in_r2scan_ev": {"mean": 0.42, "standard_deviation": 0.21, "sites": 5}, "notes_on_hse06": ["At all 5 sites the spin changes on the atoms beside the Ca, and hardly on the Ca itself."]}, {"charges": "0/−2", "above_valence_edge_in_hse06_ev": {"mean": 1.67, "standard_deviation": 0.2, "sites": 5}, "below_conduction_edge_in_hse06_ev": {"mean": 3.99, "standard_deviation": 0.21, "sites": 5}, "above_valence_edge_by_site_in_hse06_ev": [1.93, 1.5, 1.44, 1.76, 1.72], "above_valence_edge_where_all_carriers_are_on_or_beside_the_defect_in_hse06_ev": {"mean": 1.66, "standard_deviation": 0.14, "sites": 3}, "above_valence_edge_in_r2scan_ev": {"mean": 0.84, "standard_deviation": 0.18, "sites": 5}, "notes_on_hse06": ["At 2 of the 5 sites a carrier lies mainly on the film's atoms beyond the defect's first neighbours at charge 0, in a trap that the film has anyway or that the defect made."]}], "vertical_levels": [{"from_charge": "−1", "to_charge": "−2", "above_valence_edge_in_hse06_ev": {"mean": 2.87, "standard_deviation": 0.2, "sites": 5}, "below_conduction_edge_in_hse06_ev": {"mean": 2.79, "standard_deviation": 0.18, "sites": 5}, "above_valence_edge_by_site_in_hse06_ev": [2.77, 2.93, 2.6, 2.91, 3.13]}], "states_in_hse06": [{"charge": "0", "sites_by_where_its_carriers_lie": {"on or beside the defect": 3, "some trapped elsewhere in the film": 2}, "sites_where_it_is_the_lowest_of_the_charges_tried_somewhere_in_the_gap": 5, "sites_by_unpaired_electrons": {"0": 5}, "sites_with_a_new_bond_between_anions": {"O–O": 5}, "the_guests_spin_and_bonds_are_of": "the 3 of these sites with no carrier elsewhere", "bonds_of_the_added_Ca": {"O": {"mean_number": 7.3, "mean_length_angstrom": 2.34}}, "formation_energy_in_r2scan_ev": {"mean": 5.4, "standard_deviation": 0.39, "sites": 5}}, {"charge": "−1", "sites_by_where_its_carriers_lie": {"on or beside the defect": 5}, "sites_where_it_is_the_lowest_of_the_charges_tried_somewhere_in_the_gap": 0, "sites_by_unpaired_electrons": {"1": 5}, "sites_by_element_with_most_spin": {"O": 5}, "spin_on_the_added_Ca_where_the_state_has_unpaired_electrons": {"mean": 0.01, "standard_deviation": 0.01, "sites": 5}, "bonds_of_the_added_Ca": {"O": {"mean_number": 7.0, "mean_length_angstrom": 2.31}}, "formation_energy_in_r2scan_ev": {"mean": 6.65, "standard_deviation": 0.27, "sites": 5}}, {"charge": "−2", "sites_where_it_is_the_lowest_of_the_charges_tried_somewhere_in_the_gap": 5, "sites_by_unpaired_electrons": {"0": 5}, "bonds_of_the_added_Ca": {"O": {"mean_number": 7.0, "mean_length_angstrom": 2.32}}, "formation_energy_in_r2scan_ev": {"mean": 7.07, "standard_deviation": 0.45, "sites": 5}}], "film": {"cells": 6, "atoms_in_a_cell": {"Hf": 36, "O": 72}, "atoms_of_all_its_cells_by_number_of_bonds_in_r2scan": {"Hf": {"5": 4, "6": 77, "7": 113, "8": 20, "9": 2}, "O": {"2": 9, "3": 265, "4": 152, "5": 6}}, "density_in_r2scan_rvv10_g_per_cm3": 9.64, "static_dielectric_constant_in_r2scan": 19.14, "electronic_dielectric_constant_in_r2scan": 4.52, "gap_in_hse06_ev": 5.62, "gap_in_r2scan_ev": 4.49, "cells_found_to_trap_one_hole_stably_with_nothing_added_in_hse06": "6 of 6", "level_of_that_hole_above_valence_edge_in_hse06_ev": {"mean": 1.0, "standard_deviation": 0.14, "sites": 6}, "cells_found_to_trap_one_electron_stably_with_nothing_added_in_hse06": "5 of 5", "level_of_that_electron_above_valence_edge_in_hse06_ev": {"mean": 5.04, "standard_deviation": 0.13, "sites": 5}}, "run_times": ["a batch of r²SCAN relaxations in our DFT code, 95 runs (108 atoms): 16 to 882 s each on 16 vCPUs (AMD EPYC).", "a batch of HSE06 relaxations in our DFT code, 45 runs (108 atoms): 60 to 2,099 s each on 16 vCPUs (AMD EPYC).", "a batch of HSE06 single points in our DFT code, 6 runs (108 atoms): 50 to 173 s each on 16 vCPUs (AMD EPYC).", "a further r²SCAN relaxation in our DFT code: 54 s on 8 vCPUs (Intel Xeon).", "a further HSE06 relaxation in our DFT code: 154 s on 8 vCPUs (Intel Xeon).", "a further r²SCAN relaxation in our DFT code, 5 runs (108 atoms): 25 to 72 s each on 16 vCPUs (Intel Xeon).", "a further HSE06 relaxation in our DFT code, 4 runs (108 atoms): 73 to 318 s each on 16 vCPUs (Intel Xeon)."]}